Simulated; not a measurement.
{"formula": "SrAsS3", "space_group": "P2_1/c", "property": "band gap under pressure", "method": {"name": "r²SCAN+rVV10, from cells of slightly less and more volume with the shape and atoms relaxed, at 0 K", "program": "dft", "known_error": "In our tests of r²SCAN on nine mostly stiff crystals without moments, the gap's dE/d ln V was on average 1.0 eV from the measured one and its dE/dP 7 meV per GPa, though a soft crystal's error per GPa can be many times that."}, "notes": ["The remaining notes are on the crystal's structure and ground state.", "The gap in r²SCAN+rVV10 is typically 20 to 30% too narrow, by our tests."], "caution": "Some of these results are doubtful; see the notes after them.", "structure": {"cell": {"a": 6.844, "b": 7.701, "c": 11.459, "beta": 124.43}, "sites": [["Sr", "4e", 0.2102, 0.1172, 0.2512], ["As", "4e", 0.1433, 0.613, 0.0718], ["S", "4e", 0.0883, 0.1897, 0.9371], ["S", "4e", 0.2886, 0.6976, 0.9565], ["S", "4e", 0.3896, 0.0047, 0.7731]], "relaxed_in": "r²SCAN+rVV10", "starting_structure": "a calculated one from the Open Quantum Materials Database"}, "values": {"gap_slope_with_pressure_meV_per_GPa": -18.0, "gap_slope_with_log_volume_eV": 0.6, "least_direct_gap_slope_with_log_volume_eV": -0.11, "hydrostatic_bulk_modulus_GPa": 33.1}, "ground_state": {"method": "r²SCAN+rVV10", "program": "dft", "energy_above_hull_meV_per_atom": 0, "band_gap_eV": 2.49, "magnetic_order": "none"}, "notes_on_the_results": {"notes": ["With 2% less and more volume (steps of 0.02 in ln V), and the shape and atoms relaxed, the pressure changes by +0.70 and −0.63 GPa, which is a bulk modulus of 33.1 GPa. Each 1% of volume changes a by 0.40%, b by 0.30% and c by 0.32%, and the angles too.", "The r²SCAN+rVV10 gap changes by −12 meV when squeezed and by +12 meV when stretched, so dE/d ln V is 0.60 eV and dE/dP is −18.0 meV per GPa.", "The least direct gap changes by +2 meV when squeezed and by −2 meV when stretched, so its dE/d ln V is −0.11 eV and its dE/dP is 3.2 meV per GPa.", "A slope of under 1 eV in the volume is within the method's error, so even its sign is unsure."]}, "run_times": {"this_property": ["r²SCAN+rVV10 relaxation in a fixed cell, 7 runs (20 atoms, 80 k-points): from 14 s (1 step) to 37 s (6 steps) on 16 vCPUs (AMD EPYC), summing to 3.2 min.", "r²SCAN+rVV10 single point with band energies, 3 runs (20 atoms, 24 k-points, bands at 44 k-points): 12 to 13 s each on 16 vCPUs (AMD EPYC), summing to 37 s.", "Together these used 61 vCPU-minutes."]}}